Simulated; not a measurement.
{"material": "amorphous SiO₂/largely crystalline HfO₂ with an oxide layer of 50% Na and 50% Ti", "family": "dipole layers between amorphous silica and largely crystalline hafnia", "design": {"dopant": "Ti", "codopant": "Na", "share": 50}, "added_cations_1e14_per_cm2": {"Na": 3.63, "Ti": 3.63}, "method": "Learned potentials made this structure. NEP89 quenched the two films, and PET-MAD relaxed them, and then, with every mass set to 25 u, melted the middle of the stack at 5000 K, held it at 3200 K for 4.5 ps, cooled it to 1400 K in 9 ps and then to 100 K, and relaxed it. r²SCAN at 500 eV (PAW, Γ point, dipole correction) then relaxed it for up to 12 steps, towards 0.12 eV/Å. Atoms tagged 0 stayed where the potentials put them, and those tagged 2 moved as one body. The undoped stacks' and crystalline oxides' values were calculated beforehand in the DFT code, with the same PAW files. A threshold shift is the vacuum step of a blank, which is the same stack with a layer of HfO₂, less this stack's.", "check_against_measurements": "This method missed its check: for six elements, differences between mean shifts were 0.32 V off, where 0.25 was allowed and predicting no change gives 0.44. That supports a large change's direction, and not its size. The other quantities are unchecked. No measured shift was compared for Na. Measured with Ti alone, in other stacks: about +0.25 V for 1 nm of its oxide (Maeng et al., Applied Physics Letters 96, 082905, 2010).", "limits": "There is no silicon channel, gate metal or fixed charge, and the layer was put at the interface by hand. The potentials have no explicit long-range electrostatics. PET-MAD's energies favour large dipoles more than r²SCAN's do, so it probably exaggerates differences between layers. The slab's free faces can set its gap. The melt's height is fixed by an assumed volume for each oxide, which the added thickness mostly repeats.", "note": "This is one small glass. Its step scatters from glass to glass by 0.6 to 1.2 V, depending on the layer, so only the mean of many is a prediction. A state's shares are as the DFT code divides it among the atoms, and another division would give other shares.", "zero_of_the_shifts": "The blank only adds HfO₂ to HfO₂, which should shift nothing, yet its vacuum step lies 0.26 ± 0.05 V from that of the stack with no layer, for an unknown cause. So the zero of these shifts is unsure by about that much, and those from the blank were mostly more negative than the measured ones.", "threshold_shift_of_all_cells_V": {"mean": -0.97, "standard_error": 0.075, "cells": 127, "mean_from_the_stack_with_no_layer": -0.704}, "r2SCAN": {"vacuum_step_hafnia_less_silica_eV": -0.633, "slab_gap_eV": 3.153, "highest_filled_state_shares": {"Si": 0.0, "O": 0.95, "Hf": 0.05, "Ti": 0.0, "Na": 0.0}, "lowest_empty_state_shares": {"Si": 0.01, "O": 0.19, "Hf": 0.01, "Ti": 0.79, "Na": 0.01}, "threshold_shift_V": -1.146, "largest_force_left_eV_per_angstrom": 0.071, "dopants": {"Na": {"effective_coordination_number": 3.72, "oxygen_bond_angstrom": 2.373, "share_of_its_oxygens_on_Si": 0.47, "share_of_its_oxygens_on_Hf": 0.53}, "Ti": {"effective_coordination_number": 3.89, "oxygen_bond_angstrom": 1.823, "share_of_its_oxygens_on_Si": 0.5, "share_of_its_oxygens_on_Hf": 0.43}}, "Si_O_Si_bridges": 43, "oxygens_on_one_Si": 10, "O_O_bonds": 0}, "structure_from_the_learned_potentials": {"cell_angstrom": [10.5, 10.5, 29.0], "elements": "Si O O Si O O O O O O O O O O Si O O O O Si O Si O Si O O O Si O O Si O Si Si O O O O O Si O O Si Si Si Si Si O O O O O O Si Si O O O Si Si Si Si O O O O O O Si Si O O O O O Hf O O Hf Hf O O O Hf Hf O Hf O Hf O O Hf O O O O O O O O O O Hf Hf O Hf O Hf Hf Hf O O Hf O O O O O O O O Hf O O O O O O Hf O O Hf O Hf Hf O Hf O Hf Hf Hf O O O Ti Na O Na O Ti O O O Na O Ti Na O O O Ti O", "tags": "011000001100101101111111010100100110011011101011111001101100001100000110122221121212221222111222221221211121111121112211121121211222111122212122111111111111111111", "positions_angstrom": [[5.218, 5.362, 8.189], [1.546, 6.33, 11.703], [8.42, 3.925, 9.562], [4.324, 3.213, 6.3], [1.137, 1.319, 6.116], [6.629, 0.207, 6.319], [0.399, 10.289, 8.27], [4.559, 6.758, 7.63], [1.653, 2.608, 10.878], [3.644, 2.402, 12.363], [2.836, 3.386, 5.658], [2.194, 7.564, 6.846], [0.947, 8.184, 10.049], [7.838, 1.337, 8.436], [1.004, 2.941, 9.421], [9.591, 6.285, 10.318], [4.456, 1.588, 6.429], [9.169, 9.319, 10.084], [6.425, 6.64, 11.788], [9.854, 1.361, 16.352], [5.326, 5.489, 9.748], [4.447, 9.772, 9.649], [3.661, 0.287, 10.652], [6.737, 2.445, 11.936], [0.028, 6.51, 5.698], [8.768, 1.176, 15.172], [10.154, 7.907, 7.851], [0.289, 7.12, 11.09], [5.563, 3.87, 5.424], [4.366, 4.037, 7.723], [2.104, 2.83, 12.415], [4.326, 9.26, 6.478], [7.028, 4.199, 6.126], [9.598, 5.029, 9.314], [9.972, 7.887, 12.242], [3.38, 8.829, 8.842], [7.637, 2.713, 6.334], [5.394, 8.851, 10.628], [5.751, 1.162, 11.953], [1.472, 2.885, 6.395], [4.087, 5.536, 12.026], [7.6, 9.027, 12.1], [6.205, 8.265, 11.944], [0.607, 7.782, 6.528], [2.676, 5.834, 12.724], [0.201, 0.11, 6.649], [9.169, 9.273, 11.764], [6.13, 3.896, 11.571], [1.258, 2.179, 13.626], [7.352, 2.632, 13.407], [5.436, 8.466, 13.364], [1.792, 2.91, 7.986], [9.182, 0.542, 6.338], [5.528, 5.378, 11.323], [8.567, 2.288, 9.535], [9.522, 5.233, 7.747], [7.97, 1.946, 11.0], [10.156, 2.039, 9.371], [10.381, 8.952, 9.083], [7.81, 1.194, 6.834], [5.103, 0.162, 6.87], [3.623, 8.076, 7.417], [0.582, 4.472, 9.627], [9.887, 10.452, 12.479], [5.194, 0.178, 8.478], [0.514, 9.245, 5.814], [6.644, 5.122, 7.421], [0.252, 3.848, 5.922], [9.777, 5.136, 6.16], [4.156, 0.902, 12.067], [2.116, 4.33, 13.133], [8.309, 4.967, 5.438], [0.15, 1.869, 19.782], [5.464, 8.468, 21.751], [5.466, 5.749, 21.567], [1.968, 7.003, 23.148], [1.967, 5.75, 21.567], [0.233, 2.761, 16.117], [9.012, 6.005, 19.381], [5.462, 1.748, 23.14], [7.201, 9.849, 19.958], [3.712, 0.455, 23.505], [3.768, 9.841, 19.842], [7.213, 9.586, 22.037], [0.215, 4.341, 22.054], [1.962, 3.223, 21.758], [3.855, 8.572, 18.026], [7.211, 2.895, 23.574], [8.961, 1.748, 23.142], [8.964, 3.226, 21.761], [8.717, 9.844, 17.93], [3.641, 3.213, 18.218], [7.25, 1.875, 19.56], [7.213, 8.15, 23.57], [1.958, 0.5, 21.553], [8.968, 5.754, 21.573], [8.961, 0.501, 21.554], [1.966, 8.47, 21.75], [0.374, 7.108, 19.076], [0.212, 2.895, 23.576], [5.462, 0.497, 21.552], [5.401, 4.605, 17.922], [3.714, 4.338, 22.047], [1.962, 0.559, 19.428], [0.188, 4.676, 19.952], [5.464, 5.968, 19.439], [3.716, 8.152, 23.569], [2.037, 5.984, 19.401], [7.071, 3.357, 18.159], [0.261, 3.288, 18.387], [7.238, 7.119, 19.788], [2.768, 6.802, 17.272], [5.465, 7.002, 23.149], [5.536, 9.814, 17.963], [3.742, 4.579, 19.876], [5.377, 2.106, 17.888], [7.211, 0.453, 23.509], [3.718, 5.706, 23.522], [3.687, 1.835, 19.73], [0.242, 0.059, 16.49], [1.937, 1.981, 17.997], [3.715, 9.586, 22.033], [7.186, 4.619, 19.844], [8.999, 4.518, 17.981], [7.215, 5.707, 23.527], [5.605, 7.282, 17.776], [8.965, 8.473, 21.759], [0.115, 9.833, 19.789], [8.937, 0.678, 19.483], [5.465, 3.222, 21.755], [0.222, 5.707, 23.53], [1.961, 1.748, 23.141], [9.103, 1.915, 17.726], [5.43, 0.738, 19.429], [7.17, 8.528, 18.366], [8.77, 7.342, 17.728], [0.216, 9.588, 22.035], [0.21, 0.453, 23.51], [8.967, 7.005, 23.155], [0.007, 8.815, 17.777], [7.214, 4.34, 22.052], [1.997, 9.44, 18.094], [3.712, 2.896, 23.57], [0.219, 8.151, 23.569], [1.903, 6.87, 15.693], [9.536, 1.949, 12.967], [3.724, 7.156, 19.583], [0.894, 10.178, 14.141], [5.836, 0.507, 15.073], [4.701, 9.666, 14.55], [1.017, 5.266, 15.433], [7.094, 3.267, 16.1], [1.894, 4.484, 18.083], [4.905, 5.741, 16.036], [3.173, 3.44, 15.946], [7.08, 1.861, 15.042], [9.362, 5.833, 16.067], [3.799, 8.861, 15.863], [2.859, 6.713, 14.051], [3.613, 0.003, 13.304], [1.654, 3.552, 15.131], [0.509, 7.92, 15.963]]}, "structure_after_r2SCAN": {"cell_angstrom": [10.5, 10.5, 29.0], "elements": "Si O O Si O O O O O O O O O O Si O O O O Si O Si O Si O O O Si O O Si O Si Si O O O O O Si O O Si Si Si Si Si O O O O O O Si Si O O O Si Si Si Si O O O O O O Si Si O O O O O Hf O O Hf Hf O O O Hf Hf O Hf O Hf O O Hf O O O O O O O O O O Hf Hf O Hf O Hf Hf Hf O O Hf O O O O O O O O Hf O O O O O O Hf O O Hf O Hf Hf O Hf O Hf Hf Hf O O O Ti Na O Na O Ti O O O Na O Ti Na O O O Ti O", "tags": "011000001100101101111111010100100110011011101011111001101100001100000110122221121212221222111222221221211121111121112211121121211222111122212122111111111111111111", "positions_angstrom": [[5.218, 5.362, 8.189], [1.518, 6.282, 11.671], [8.415, 3.911, 9.557], [4.324, 3.213, 6.3], [1.137, 1.319, 6.116], [6.629, 0.207, 6.319], [0.399, 10.289, 8.27], [4.559, 6.758, 7.63], [1.701, 2.571, 10.838], [3.622, 2.31, 12.406], [2.836, 3.386, 5.658], [2.194, 7.564, 6.846], [0.946, 8.184, 10.043], [7.838, 1.337, 8.436], [1.0, 2.92, 9.419], [9.581, 6.28, 10.303], [4.456, 1.588, 6.429], [9.148, 9.295, 10.06], [6.44, 6.569, 11.752], [9.758, 1.206, 16.286], [5.303, 5.468, 9.742], [4.462, 9.749, 9.643], [3.649, 0.235, 10.645], [6.687, 2.387, 11.923], [0.028, 6.51, 5.698], [8.687, 1.026, 15.089], [10.154, 7.907, 7.851], [0.283, 7.11, 11.074], [5.563, 3.87, 5.424], [4.366, 4.037, 7.723], [2.09, 2.762, 12.393], [4.326, 9.26, 6.478], [7.028, 4.199, 6.126], [9.59, 5.015, 9.313], [9.98, 7.894, 12.221], [3.38, 8.829, 8.842], [7.637, 2.713, 6.334], [5.417, 8.805, 10.588], [5.725, 1.085, 11.938], [1.472, 2.885, 6.395], [4.059, 5.517, 12.0], [7.589, 8.958, 12.089], [6.2, 8.194, 11.91], [0.607, 7.782, 6.528], [2.639, 5.77, 12.696], [0.201, 0.11, 6.649], [9.142, 9.257, 11.738], [6.062, 3.83, 11.543], [1.199, 2.108, 13.568], [7.283, 2.584, 13.396], [5.4, 8.357, 13.311], [1.792, 2.91, 7.986], [9.182, 0.542, 6.338], [5.501, 5.329, 11.312], [8.559, 2.276, 9.544], [9.522, 5.233, 7.747], [7.936, 1.924, 10.992], [10.149, 2.023, 9.389], [10.381, 8.952, 9.083], [7.81, 1.194, 6.834], [5.103, 0.162, 6.87], [3.623, 8.076, 7.417], [0.565, 4.446, 9.636], [9.842, 10.461, 12.425], [5.194, 0.178, 8.478], [0.514, 9.245, 5.814], [6.644, 5.122, 7.421], [0.252, 3.848, 5.922], [9.777, 5.136, 6.16], [4.131, 0.817, 12.076], [2.098, 4.26, 13.091], [8.309, 4.967, 5.438], [0.022, 1.701, 19.718], [5.326, 8.3, 21.68], [5.328, 5.581, 21.496], [1.83, 6.835, 23.077], [1.829, 5.582, 21.496], [0.14, 2.604, 16.051], [8.88, 5.83, 19.312], [5.324, 1.58, 23.069], [7.073, 9.683, 19.887], [3.574, 0.287, 23.434], [3.636, 9.674, 19.774], [7.075, 9.417, 21.966], [0.077, 4.172, 21.983], [1.824, 3.055, 21.687], [3.727, 8.416, 17.981], [7.073, 2.727, 23.503], [8.823, 1.58, 23.072], [8.826, 3.058, 21.69], [8.586, 9.673, 17.861], [3.517, 3.043, 18.166], [7.132, 1.707, 19.488], [7.075, 7.981, 23.5], [1.82, 0.331, 21.482], [8.83, 5.586, 21.502], [8.823, 0.333, 21.483], [1.828, 8.302, 21.679], [0.247, 6.938, 19.007], [0.074, 2.726, 23.505], [5.324, 0.329, 21.482], [5.275, 4.436, 17.863], [3.576, 4.17, 21.976], [1.832, 0.395, 19.358], [0.051, 4.511, 19.88], [5.328, 5.802, 19.375], [3.578, 7.983, 23.498], [1.904, 5.816, 19.341], [6.942, 3.19, 18.108], [0.136, 3.124, 18.33], [7.102, 6.95, 19.73], [2.643, 6.645, 17.204], [5.327, 6.833, 23.078], [5.408, 9.647, 17.907], [3.608, 4.412, 19.806], [5.248, 1.938, 17.832], [7.073, 0.285, 23.438], [3.58, 5.538, 23.451], [3.555, 1.663, 19.669], [0.133, -0.103, 16.427], [1.816, 1.815, 17.93], [3.577, 9.418, 21.962], [7.062, 4.452, 19.775], [8.877, 4.349, 17.908], [7.077, 5.538, 23.456], [5.466, 7.112, 17.719], [8.827, 8.304, 21.688], [-0.018, 9.662, 19.711], [8.811, 0.506, 19.414], [5.327, 3.054, 21.684], [0.084, 5.539, 23.459], [1.823, 1.58, 23.07], [9.0, 1.741, 17.655], [5.306, 0.568, 19.365], [7.04, 8.35, 18.309], [8.64, 7.164, 17.674], [0.078, 9.42, 21.964], [0.072, 0.285, 23.439], [8.829, 6.837, 23.084], [-0.126, 8.65, 17.72], [7.076, 4.172, 21.981], [1.869, 9.274, 18.028], [3.574, 2.727, 23.5], [0.081, 7.983, 23.498], [1.768, 6.733, 15.642], [9.478, 1.933, 13.003], [3.586, 6.989, 19.524], [0.813, 10.047, 14.107], [5.767, 0.342, 15.03], [4.63, 9.516, 14.52], [0.893, 5.135, 15.352], [7.002, 3.082, 16.059], [1.762, 4.323, 18.015], [4.7, 5.622, 16.04], [3.092, 3.338, 15.886], [6.999, 1.708, 14.985], [9.249, 5.712, 16.006], [3.711, 8.721, 15.812], [2.785, 6.635, 14.03], [3.569, -0.113, 13.274], [1.562, 3.433, 15.098], [0.358, 7.76, 15.902]]}, "run_times": ["melt and quench of 2 cells with the learned potential PET-MAD, 64 runs (162 atoms): 1,758 to 5,861 s each on 4 vCPUs (AMD EPYC, Intel Xeon).", "r²SCAN relaxation, 127 runs (162 atoms): 90 to 885 s each on 16 vCPUs (AMD EPYC, Intel Xeon).", "HSE06 single point, 4 runs (162 atoms): 445 to 780 s each on 16 vCPUs (AMD EPYC, Intel Xeon)."]}